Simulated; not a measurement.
{"formula": "EuVO4", "space_group": "I4_1/amd", "property": "lattice thermal conductivity", "of": {"temperature_K": 600}, "method": {"name": "the phonons' Boltzmann equation by relaxation times, with three-phonon and isotope scattering but none by spins, and wave-like tunnelling between branches, on forces from r²SCAN", "program": "The DFT code and phono3py 4.13, with our own scripts for the force constants", "known_error": "In our tests near 300 K, some in PBEsol, crystals that were too anharmonic for this method or had imaginary modes came out at 0.3 to 4 times the measured value."}, "notes": ["The crystal is taken as perfectly ordered, and any mixing of its elements on one kind of site, as in a solid solution, would usually lower the conductivity, and greatly if their masses differ widely.", "The forces are those of the ferromagnetic state that was calculated, at 0 K. Heat that the spins carry is left out, and so is their scattering of phonons. That scattering would lower the lattice's part, above all where the spins are disordered. In our test at 300 K, MnF₂, MnO and MnTe, and NiO and Fe₂O₃ with a U, came out at 0.7 to 1.4 times their measured conductivities, but Cr₂O₃ at 3.4 times.", "Wavevectors q are in the reciprocal axes of the conventional cell.", "The remaining notes are on the crystal's structure and ground state.", "r²SCAN puts Eu's filled 4f levels too high, which narrows the gap of a compound of divalent Eu or closes it, and its volume can be 5% too small. It also binds trivalent Eu too weakly, by about 0.6 eV for each Eu atom beyond its usual error, in our test against measurement.", "Beside the open 4f shell of trivalent Ce, Eu or Yb, the gap in r²SCAN usually opens at the 4f levels, and was 4 to 8 times too narrow in our tests on five oxides.", "r²SCAN can choose the wrong magnetic order, or give one to a crystal that really has none."], "caution": "Some of these results are doubtful; see the notes after them.", "values": {"conductivity_W_per_m_K": null}, "structure": {"origin_choice": 2, "cell": {"a": 7.247, "c": 6.36}, "sites": [["Eu", "4a", 0, 0.75, 0.125], ["V", "4b", 0, 0.25, 0.375], ["O", "16h", 0, 0.0685, 0.2036]], "relaxed_in": "r²SCAN", "starting_structure": "a calculated one from the Materials Project"}, "ground_state": {"method": "r²SCAN", "program": "dft", "energy_above_hull_meV_per_atom": 0, "magnetic_order": "ferromagnetic", "kind_of_order_is_decided_in_this_method": false}, "notes_on_the_results": {"notes": ["Those differ slightly, which adds to the error of any difference between the runs, and can by itself fail a check.", "The conductivity isn't settled, since the fitted force constants give imaginary phonons, among them one of 22i cm⁻¹ at q = (1/12, 0, 5/12) (in the Brillouin zone of I4_1/amd), moving the atoms mostly perpendicular to c, with 100% of its kinetic energy on O, so the crystal may be unstable at 0 K in this method, though the error from the fit or the k-points can be as large in a soft mode.", "With the imaginary modes simply left out, phono3py gives 1.6 W/(m K) at 600 K, as a mean over directions, with principal values from 1.5 to 1.9. That is by relaxation times and tunnelling, and without four-phonon scattering. It may be far off, and counts as no value. In our test in DFT, five real crystals with modes of up to 110i cm⁻¹ came out at 0.3 to 1.9 times their measured conductivities.", "A separate calculation of its harmonic spectrum, by frozen waves, found no imaginary mode at its own wavevectors.", "The remaining notes are on the crystal's structure and ground state.", "Its Eu has a moment of about 6 μB, which marks it as trivalent, or nearly so. The real trivalent ion has no moment in its ground state, since its orbital moment, which is left out here, cancels its spin. r²SCAN also puts its one empty majority-spin 4f level at or just above the Fermi level, which closes any real gap or makes it far too narrow.", "The magnetic order is undecided, since the lowest states are too close to rank with confidence.", "The gap depends on the order: in r²SCAN and on the same k-points, another state, with opposed spins and no net moment, has a gap that is 0.17 eV wider.", "A distortion to a lower symmetry strains the crystal by up to 0.5% and shifts atoms by up to 0.02 Å, which is averaged out in the structure that is given."]}, "run_times": {"this_property": ["Drawing of randomly displaced supercells: 1 s on 4 vCPUs (Intel Xeon).", "r²SCAN single point, 80 runs (spin-polarised): from 19 s (36 atoms, 18 k-points) to 73 s (60 atoms, 16 k-points) on 16 vCPUs (AMD EPYC), summing to 50 min.", "PBEsol+U single point (12 atoms, 4×4×4 k-mesh, spin-polarised): 27 s on 4 vCPUs (AMD EPYC).", "PBEsol+U search for the lowest filling of the orbitals, 2 runs (12 atoms, 3×3×3 k-mesh, spin-polarised, light settings): 6 s to 1.8 min each on 4 vCPUs (AMD EPYC).", "PBEsol+U single point, 3 runs (12 atoms, spin-polarised): from 8 s (32 k-points, light settings) to 11 s (4×4×4 k-mesh) on 4 vCPUs (AMD EPYC), summing to 27 s.", "PBEsol+U relaxation (12 atoms, 4×4×4 k-mesh, spin-polarised, 7 steps): 21 s on 4 vCPUs (AMD EPYC).", "PBEsol+U relaxation (12 atoms, 240 k-points, spin-polarised, 2 steps): 12 s on 16 vCPUs (AMD EPYC).", "PBEsol+U single point with band energies (12 atoms, 240 k-points, bands at 89 k-points, spin-polarised): 14 s on 16 vCPUs (AMD EPYC).", "PBEsol+U single point with band energies, 2 runs (12 atoms, 240 k-points, spin-polarised): 20 s (bands at 11 k-points) and 21 s (bands at 10 k-points) on 4 vCPUs (AMD EPYC).", "PBEsol+U DFPT permittivity and Born charges with their ground state (12 atoms, 105 k-points, 288-point k-mesh for the field's response in a reduced basis, 576-point k-mesh for the sum of the electric susceptibility, spin-polarised): 4.0 min on 16 vCPUs (AMD EPYC).", "phono3py, harmonic phonons, after a fit of force constants to given forces (12 atoms, 686 q-points): 15 s on 16 vCPUs (AMD EPYC).", "phono3py, phonon Boltzmann transport by relaxation times with three-phonon scattering, after a fit of force constants to given forces (12 atoms, 686 q-points): 96 s on 16 vCPUs (AMD EPYC).", "Together these used 15 vCPU-hours."]}}